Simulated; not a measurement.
{"film": "amorphous In–Ga–Zn oxide (In:Ga:Zn = 1:4:1)", "defect": "one H in an oxygen vacancy", "method": "Plane-wave PAW DFT in VASP 6.6.1, with the potentials In_d, Ga_d_GW, Zn, O and H, at 450 eV, in a periodic amorphous cell of about 72 metal atoms, made self-consistent at the one k-point (¼, ¼, ¼). Each run begins with a rough one in PBEsol, which in a charged cell gives a BRMIX warning, as it starts from neutral atoms. Every run is a single point at a structure that r²SCAN relaxed in our DFT code, in a cell that a learned potential had quenched. A defect's structure is a minimum from a search about one site. It needn't be the lowest there, nor its charge the stable one. The cell has one defect for about 100 O, and a uniform background cancels any charge. Its O are matched to the perfect film's by the least movement, which also names any vacant site, and a distance from the defect is from the nearest of that site and its H. r²SCAN and LAK are meta-GGAs, and HSE06 is a screened hybrid. A quadrupole coupling, as NMR sees it, is C_Q = eQV_zz/h, where V_zz is the largest principal value in size of the electric field gradient at the nucleus, with the atoms at rest and no spin. η is that tensor's asymmetry, from 0 to 1, and near 1 the sign of C_Q means little. Q is 2.85783 for ²H, −25.58 for ¹⁷O, 772 for ¹¹⁵In, 107 for ⁷¹Ga and 122 for ⁶⁷Zn, in mb (Pyykkö, Mol. Phys. 116, 1328, 2018), the last good to 8%. The cores are frozen, so their polarisation is left out. The atoms described are any H, any hydroxyl's O, the nearest metal to any H on metal and, where electrons are trapped, the nearby metal or pair of metals whose spheres gain most s electrons in r²SCAN. Beside an H, those must also match the metals that hold the electrons in our DFT code. If that leaves no O or no metal, the most changed one is added, which is that within 4 Å whose 1s level the defect moves most, up or down. In, Ga and Zn count as bonded to O within 2.65, 2.35 and 2.5 Å, and to H within 2.45, 2.2 and 2.25, and H to O within 1.3.", "film's_making": "The film is modelled by 8 cubic, periodic and stoichiometric cells of 174 atoms, with no surface and no hydrogen of their own. A learned potential cooled each from a melt, at 10 K/ps from 1,900 to 700 K, at no pressure. r²SCAN relaxed the cells to zero pressure, though a cube keeps a shear stress of about 1 GPa, and aged them: it put a vacancy (neutral, and +2) or a proton at each O, or a hydride beside each metal atom, relaxed, undid that and relaxed again, and kept any form that was over 0.04 eV lower with no O–O or metal–metal bond. A wider search can still find lower ones. A sputtered or ALD film isn't made so, and its structure may differ.", "known_errors": "Against PySCF's r²SCAN with all electrons in 11 small molecules, the gradients at In, Ga and Zn were on average 10 to 12% too small with the usual potentials, and 2 to 4% with semicore ones, which free the next s and p shells. With either they were about 4% too small at O, and 3% too large at H. In four cells of amorphous InGaZnO₄, semicore potentials raised In's by 10%, Ga's by 9% and Zn's by 4%. No value here is corrected for that. In five defects' cells with the usual potentials, a cutoff of 600 eV or four k-points moved an element's in r²SCAN by under 1% on average. No larger cell was tried, and no second code has repeated a film.", "lab_check": "Against seven measured couplings of Zn, Ga and O in crystalline oxides and hydroxides, r²SCAN's median miss was 20%, which misses our bar of 15%, LAK's 20% and HSE06's 18%. r²SCAN's were 20 to 26% too small at three Ga, 43% at the one Zn, and up to 17% too large at three O. With semicore potentials, which we tried afterwards, its median miss was 18%. We found none at In or H, or in a film.", "series": "Quadrupole couplings: single H atoms in oxygen vacancies in amorphous In–Ga–Zn oxide (In:Ga:Zn = 1:4:1)", "cell": {"name": "cell 5, site 133", "atoms_with_no_defect": "In12 Ga48 Zn12 O102", "side_Å": 12.86, "film's_density_g/cm³": 5.53}, "charge": "+1", "hydrogen_is": "H on metal", "metals_about_the_vacant_site_in_the_perfect_film": "Ga3Zn", "atoms_within_4_Å_of_the_defect_or_described_below,_by_their_numbers_in_this_cell,_xyz_in_Å": "the vacant site: -0.27 -0.14 -0.20; H 173: 0.00 0.00 0.00; Ga 59: 1.18 0.41 -1.04; Ga 55: -0.30 -0.33 1.76; O 159: -2.19 -0.62 1.02; Ga 29: -2.50 0.72 -0.22; O 122: -2.00 0.41 -1.98; Zn 60: -1.10 -1.14 -2.45; O 163: -0.05 1.44 2.28; O 84: 1.32 -1.23 2.02; O 171: 0.85 -0.46 -2.66; O 124: -1.51 2.29 0.02; O 169: 2.52 -0.84 -0.76; O 81: 1.47 2.19 -1.03; O 92: -0.15 -3.27 0.87; Ga 51: 2.84 -1.41 1.00; Ga 46: -0.66 3.07 1.49; O 111: -0.94 -1.16 3.29; O 165: -0.82 -3.06 -2.36; Zn 70: 0.49 -3.83 -0.85; Ga 20: 2.19 -1.86 -2.62; Zn 66: 0.25 -2.81 2.79", "nuclei": [{"nucleus": "²H of atom 173", "is": "an H on metal", "neighbours_(and_how_many_O_each_metal_has)": "Ga at 1.63 Å (3 O), Ga at 1.82 Å (4 O); nearest O at 2.50 and 2.70 Å", "C_Q_MHz": {"r²SCAN": 0.085, "LAK": 0.088, "HSE06": 0.088}, "η": {"r²SCAN": 0.2, "LAK": 0.21, "HSE06": 0.2}}, {"nucleus": "¹⁷O of atom 159", "is": "the most changed O within 4 Å", "neighbours_(and_how_many_O_each_metal_has)": "Ga at 1.85 Å (4 O), Ga at 1.92 Å (4 O), Ga at 2.06 Å (4 O)", "from_the_defect_Å": 2.32, "in_the_perfect_film": "Ga at 1.85 Å (4 O), Ga at 1.87 Å (5 O), Ga at 2.16 Å (5 O)", "moved_from_there_Å": 0.25, "in_the_perfect_film_in_r²SCAN": {"C_Q_MHz": -6.03, "η": 0.78}, "C_Q_MHz": {"r²SCAN": 6.13, "LAK": 5.7, "HSE06": 6.38}, "η": {"r²SCAN": 0.62, "LAK": 0.64, "HSE06": 0.62}}, {"nucleus": "⁷¹Ga of atom 59", "is": "the nearest metal to an H on metal", "neighbours": "O at 1.81, 1.86 and 1.87 Å; H at 1.63 Å; nearest metal Ga at 2.95 Å", "from_the_defect_Å": 1.63, "in_the_perfect_film": "O at 1.80, 1.85, 1.86 and 1.89 Å; nearest metal Zn at 2.82 Å", "moved_from_there_Å": 0.08, "in_the_perfect_film_in_r²SCAN": {"C_Q_MHz": 19.5, "η": 0.93}, "C_Q_MHz": {"r²SCAN": -18.1, "LAK": -18.3, "HSE06": -19.1}, "η": {"r²SCAN": 0.68, "LAK": 0.66, "HSE06": 0.62}}], "other_atoms_within_4_Å": {"columns": "the atom (and its neighbours), its distance from the defect in Å, C_Q in MHz in the perfect film in r²SCAN, the same here in r²SCAN, LAK and HSE06, and η here in r²SCAN", "rows": ["Ga 55 (4 O and 1 H, was 5 O) 1.82 -16.3 13.0 13.2 13.6 0.16", "Ga 29 (4 O, was 5 O) 2.39 -13.1 12.1 12.4 12.5 0.60", "O 122 (Ga2Zn) 2.54 4.96 6.05 5.74 6.18 0.55", "Zn 60 (5 O) 2.60 -27.0 -30.5 -30.7 -32.0 0.60", "O 163 (InGa2) 2.70 5.53 5.70 5.24 5.95 0.13", "O 84 (Ga2Zn) 2.71 4.79 4.95 4.61 5.12 0.84", "O 171 (InGa2Zn) 2.72 -1.73 -2.05 -1.99 -2.09 0.77", "O 124 (InGa2) 2.74 3.24 3.68 3.41 3.85 0.82", "O 169 (InGa3) 2.76 3.85 3.54 3.38 3.68 0.57", "O 81 (InGaZn) 2.84 5.26 5.20 4.82 5.41 0.60", "O 92 (GaZn2) 3.30 4.66 4.51 4.20 4.70 0.51", "Ga 51 (4 O) 3.33 10.9 11.3 11.2 11.6 0.64", "Ga 46 (5 O) 3.48 15.5 15.3 15.3 15.9 0.87", "O 111 (Ga2Zn) 3.61 -4.72 -4.48 -4.22 -4.66 0.85", "O 165 (Ga2Zn2) 3.67 -2.01 -2.20 -2.16 -2.23 0.34", "Zn 70 (4 O) 3.82 -29.7 -29.6 -29.8 -31.1 0.59", "Ga 20 (5 O) 3.86 13.2 12.0 12.1 12.3 0.94", "Zn 66 (5 O) 3.97 17.6 17.0 17.5 17.1 0.88"]}, "run_times": ["r²SCAN ground state, with core levels and field gradients, in VASP, 2 runs (174 atoms): 490 to 671 s each on 16 vCPUs (Intel Xeon).", "LAK ground state, with core levels and field gradients, in VASP (174 atoms): 1,071 s on 16 vCPUs (AMD EPYC).", "HSE06 ground state, with core levels and field gradients, in VASP (174 atoms): 3,049 s on 16 vCPUs (Intel Xeon)."]}